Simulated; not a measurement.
{"formula": "AgAsSe2", "space_group": "R-3m", "property": "each d shell's own U and V, and the gap and moments with them", "method": {"name": "linear response for U and V, starting from the crystal as relaxed in r²SCAN", "program": "dft", "settings": {"element": "Ag"}, "run_in": "PBEsol+U+V", "as_run": ["Linear response in the DFT code, in PBEsol, gives this crystal no U. Ag has a full d shell, with every orbital at least 97% filled, and a full shell barely responds to a shift of its levels, so that a U from it would mean nothing."], "in_general": "U, the repulsion within a d shell, and V, that with the ligands' p shells, come from their occupations' response to shifted levels, self-consistently in PBEsol, on the ground state's structure and magnetic order. A U belongs to its functional and orbitals, here the 2+ ions'. Gaps missed measured ones by 0.7 eV on average. A 3d oxide's valence top can be falsely O p, as in LiCoO₂. The DFT code calculates the states, their responses and each U and V. Our own scripts take means, gaps and orbitals' shares from its outputs, and the middle of any V that it gives only as a range."}, "structure": {"cell": {"a": 3.892, "c": 19.619}, "sites": [["Ag", "3a", 0, 0, 0], ["As", "3b", 0, 0, 0.5], ["Se", "6c", 0, 0, 0.2454]], "relaxed_in": "r²SCAN", "starting_structure": "a measured one from the Crystallography Open Database"}, "values": {"mean_U_by_linear_response_in_eV": null, "mean_V_to_the_ligands_by_linear_response_in_eV": null, "band_gap_by_PBEsol+U+V_in_eV": null, "largest_moment_of_an_atom_by_PBEsol+U+V_in_μB": null, "d_share_of_the_valence-band_top_by_PBEsol+U+V_in_%": null}, "notes_on_the_results": {"notes": ["Linear response in the DFT code, in PBEsol, gives this crystal no U. Ag has a full d shell, with every orbital at least 97% filled, and a full shell barely responds to a shift of its levels, so that a U from it would mean nothing."]}, "run_times": {"this_calculation": ["PBEsol+U+V ground state (4 atoms, 25 k-points): 1 s on 4 vCPUs (AMD EPYC)."]}}